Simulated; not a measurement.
{"property": "core-level binding energies and their shifts (XPS)", "surface": "hydroxylated anatase TiO₂(001), with 4.7 terminal OH per nm²", "species": "What this step leaves on the surface.", "step": "Later ligand exchange, on hydroxylated anatase TiO₂(001), with 4.7 terminal OH per nm²: first TiBr₄ binds at O–H and loses Br as HBr; and in this step the grafted group loses Br as HBr to another O–H", "equation": "O–H* + O–TiBr₃* → (O)₂TiBr₂* + HBr", "notation": "A star marks what is bound to the surface. The atoms before a grafted atom count the surface's hydrogens that its ligands have taken, and it may be bonded to more.", "molecules": ["TiBr₄, titanium tetrabromide", "HBr, hydrogen bromide"], "structure_from": "r²SCAN+rVV10 in our DFT code relaxed it, after a search with a learned potential. In that functional the step's energy is +0.49 eV, where a negative one is downhill. That doesn't show that the step occurs, and the product may have lower forms.", "series": ["Core levels after a step on several surfaces: first TiBr₄ binds at X–H and loses Br as HBr; and in this step the grafted group loses Br as HBr to another X–H, changing the surface", "Core levels after a step on hydroxylated anatase TiO₂(001), with 4.7 terminal OH per nm²: first TiL₄ binds at O–H and loses L as HL; and in this step the grafted group loses L as HL to another O–H, changing the ligand L", "Core levels after a step on hydroxylated anatase TiO₂(001), with 4.7 terminal OH per nm²: TiBr₄ loses one Br after another, the first as it arrives from the gas, changing the number of ligands already lost"], "slab": "The slab was cut from the bulk crystal, with 4 trilayers, of which the lowest 2 are held. Split water has opened every third row of its Ti–O–Ti bridges, at places that were sought with the learned potential PET-MAD and ranked in r²SCAN+rVV10. Its back has the same ending, which is held too. Here its cell has 78 O, 37 Ti, 10 H and 2 Br in all, on 1.28 nm², which makes 0.78 of the added species per nm². The spacing of the opened rows is this cell's, and the slab leaves out the real clean face's reconstruction. One OH in six gives no hydrogen bond.", "definition": "A binding energy is the energy that takes one electron out of that atom's core shell, with the other electrons relaxed and the nuclei held, as in the main line of an X-ray photoelectron spectrum (XPS). It counts from the clean face's vacuum level, with the substrate's own lines held where they are on the clean face, as spectra are aligned in practice. A measured spectrum counts from the sample's Fermi level, and so lies several eV lower, so it's the distances between the lines here, the substrate's included, that compare with one. A shift is this line less the other, so that a positive one is a higher binding energy. Its initial-state part is the change in the depth of the shell's Kohn–Sham level without a hole, and its final-state part is the rest, which is negative where the hole is better screened. Satellites, multiplets and vibrations are left out.", "method": "Plane-wave PAW DFT in VASP 6.6.1, in r²SCAN, HSE06 and PBEsol, all on that one structure, with a cutoff of 450 eV, real-space projectors, Gaussian smearing of 0.05 eV, a shifted 2×2 mesh, and the Coulomb kernel cut off across the vacuum. The PAW files are O, Ti_sv, H and Br_GW. Each energy is the difference of two self-consistent total energies, with and without the hole (ΔSCF). The hole is spherical and has no spin, and the rest of the core is frozen. The runs have no spin. The electron leaves the slab. Our own classical correction turns the thin slab, with a hole in every cell, into a thick solid with one hole. It treats the hole as a charge in a layered dielectric (after Komsa and Pasquarello, Phys. Rev. Lett. 110, 095505, 2013), whose permittivity is the slab's own answer to a field in r²SCAN. With a hole the bands' fillings are held, with few or no empty bands, so VASP's warnings of too few bands and of their order are expected. The energy is minimised until a step gains under 3 meV, or for at most 16 steps (twice, if those still gain over 30), in PBEsol from the ground state's orbitals, and then in each other functional from the last one's. That aims at the state which grows out of the ground state, though where the hole pulls an empty level down, electrons can drift into it. HSE06 took one point of that mesh, plus r²SCAN's change from there to the whole mesh. Charges are Bader's, from critic2, and count the hole's own. They're only a rough guide to a shift, since a hole makes its atom's basin swell, and the border between two atoms of one element moves easily. So a species' gain of Bader electrons overstates what the hole draws from the slab, most of all where its atom is bonded to the surface. A bond here is a distance within about 0.4 Å of the sum of two covalent radii.", "scale": "The calculation gives only differences, so each functional is made to match one measured line of each element, which no shift depends on: Ti 2p3/2 at 453.8 eV from the Fermi level in titanium (as given by the X-Ray Data Booklet), with HSE06 made to match r²SCAN on TiCl4 gas instead; Br 3d5/2 at 77.36 eV in HBr gas (as given by Beach, 1985); O 1s at 539.9 eV in H2O gas (as given by Ozaki et al., 2016). ", "known_errors": "Our lab check was on OH, water and small molecules on oxides, half of them on TiO₂. r²SCAN missed 14 measured shifts between two lines of one element in one sample by 0.30 eV on average, or 11% of their mean size (HSE06 by 0.31 eV and PBEsol by 0.29 eV), and by 1.1 at most, and had the right sign in 14 of the 14 of 0.2 eV or more. It missed 4 distances between lines of unlike elements by 0.34 eV on average, or 0.16% (HSE06 by 0.26 eV and PBEsol by 0.53 eV), and by 0.5 at most. That met our own marks. It had no case like this one, with such a species on this sort of substrate, so these values' errors may be larger. A transition metal's own line in a compound is less sure: r²SCAN missed 6 measured shifts of Ti, Cr, Fe and Co between gases by 0.45 eV on average, or 18% (HSE06 by 0.30 eV). The scale of Ti is set in a metallic crystal, and carries over to other materials less well. On such scales r²SCAN's binding energies of gases were off from measurements by -0.1 to +0.1 eV for Sn, -1.2 to -0.3 eV for Ti, -1.1 to -0.3 eV for Cr, +0.3 to +0.4 eV for Fe and +0.2 to +0.9 eV for Co (at most 0.3%), and no other element was tested. A distance between such a line and another element's has that error too, and shifts between like compounds should be surer. On the molecules by which we chose the PAW files, r²SCAN's shifts differed on average from those of all-electron PySCF, whose whole core relaxes, by 0.09 eV for Ti (3%; 3 molecules; 0.10 eV in the final-state part alone), 0.08 eV for Br (3%; 4 molecules; 0.01 eV in the final-state part alone) and 0.03 eV for O (2%; 8 molecules; 0.05 eV in the final-state part alone). In tests on a few insulators and semiconductors, a line moved by 0.03 eV on average and 0.16 at most with the holes twice as far apart, at the same coverage (21 holes, in PBEsol); by 0.03 eV on average and 0.10 at most with a thicker slab (9 holes, in PBEsol); by 0.01 eV on average and 0.08 at most with a finer k-mesh (15 holes, in PBEsol); by 0.03 eV on average and 0.13 at most with a cutoff of 600 eV and exact projectors (9 holes, in r²SCAN). Between our thin slabs of one compound, the distance of the substrate's own lines from each other varies by up to about 0.4 eV (0.7 in SrTiO₃). No shift of a surface species from a free molecule was checked against measurements, and such a one also has the error of the face's vacuum level. The lines are for this coverage, and include the field of the species in the other cells. In three PBEsol tests outside metals, a quarter of the coverage moved a line by 0.14 to 0.37 eV, or 14 to 27% of the species' change to the vacuum level. A line also depends on its structure: bonds 0.02 Å shorter moved one molecule's Hf 4f by 0.22 eV.", "substrate": {"about": "Its own lines are of a hole on one atom near the clean slab's middle, which is only 5 Å under its outermost atoms, moved by their initial-state shifts to the mean of that element's atoms there.", "binding_energy_eV": {"Ti 2p3/2": {"r²SCAN": 463.5, "HSE06": 463.84, "PBEsol": 463.03}, "O 1s": {"r²SCAN": 535.65, "HSE06": 535.76, "PBEsol": 535.69}}, "standard_deviation_of_those_atoms'_levels_in_r²SCAN_eV": {"Ti": 0.06, "O": 0.12}, "electronic_permittivity_in_the_slab's_middle_in_r²SCAN": 5.7, "change_of_the_vacuum_level_from_the_clean_face's_in_r²SCAN_eV": 0.22}, "lines": [{"line": "Ti 2p3/2", "atom": "Ti1", "which_is": "Ti in Br2Ti, bonded to 2 Br, and to 2 O of the surface", "atoms_like_it_with_itself": 1, "bond_lengths_ang": {"Br": [2.37, 2.37], "surface O": [1.76, 1.76]}, "height_over_the_clean_face's_outermost_heavy_atom_ang": 1.1, "binding_energy_eV": {"r²SCAN": 462.89, "HSE06": 462.98, "PBEsol": 462.49}, "shifts": [{"from": "the substrate's own line", "eV": {"r²SCAN": -0.61, "HSE06": -0.86, "PBEsol": -0.54}, "initial-state_part_in_r²SCAN_eV": -0.83, "final-state_part_in_r²SCAN_eV": 0.22}, {"from": "free TiBr4's Ti bonded to 4 Br", "eV": {"r²SCAN": -1.26, "HSE06": -1.11, "PBEsol": -1.27}, "initial-state_part_in_r²SCAN_eV": -0.46, "final-state_part_in_r²SCAN_eV": -0.8}], "in_r²SCAN": {"bader_charge_without_and_with_the_hole_e": [2.07, 1.82], "species'_gain_of_bader_electrons_with_the_hole": 0.64, "correction_for_the_hole's_images_already_included_eV": 2.75}}, {"line": "Br 3d5/2", "atom": "Br2", "which_is": "Br in Br2Ti, bonded to Ti", "atoms_like_it_with_itself": 2, "bond_lengths_ang": {"Ti": [2.37]}, "hydrogen_bonds": ["accepted from O, 2.57 Å from the H"], "height_over_the_clean_face's_outermost_heavy_atom_ang": 2.5, "binding_energy_eV": {"r²SCAN": 74.68, "HSE06": 74.76, "PBEsol": 74.7}, "shifts": [{"from": "free TiBr4's Br bonded to Ti", "eV": {"r²SCAN": -1.36, "HSE06": -1.32, "PBEsol": -1.35}, "initial-state_part_in_r²SCAN_eV": -0.44, "final-state_part_in_r²SCAN_eV": -0.92}], "in_r²SCAN": {"bader_charge_without_and_with_the_hole_e": [-0.53, 0.14], "species'_gain_of_bader_electrons_with_the_hole": 0.26, "correction_for_the_hole's_images_already_included_eV": 2.91}}, {"line": "O 1s", "atom": "O3", "which_is": "surface O bonded to Ti, and to Ti of the species", "atoms_like_it_with_itself": 2, "bond_lengths_ang": {"Ti": [1.83], "species Ti": [1.76]}, "height_over_the_clean_face's_outermost_heavy_atom_ang": 0.0, "binding_energy_eV": {"r²SCAN": 536.02, "HSE06": 536.06, "PBEsol": 536.06}, "shifts": [{"from": "the substrate's own line", "eV": {"r²SCAN": 0.37, "HSE06": 0.3, "PBEsol": 0.37}, "initial-state_part_in_r²SCAN_eV": 0.09, "final-state_part_in_r²SCAN_eV": 0.28}], "in_r²SCAN": {"bader_charge_without_and_with_the_hole_e": [-1.07, -0.69], "range_of_the_like_atoms'_initial-state_shifts_from_this_one_eV": [0.0, 0.06], "correction_for_the_hole's_images_already_included_eV": 2.62}}], "agreement_of_the_functionals": {"shifts_whose_sign_they_agree_on": 4, "shifts_whose_sign_they_disagree_on": 0, "their_mean_span": "0.15 eV, or 16% of the shifts' mean size"}, "clean_face's_top_atoms'_binding_energies_in_r²SCAN_eV": ["O bonded to H and Ti, 0.1 Å deep: 536.17", "O bonded to H and Ti, 0.1 Å deep: 536.97", "Ti bonded to 5 O, 1.7 Å deep: 463.21", "O bonded to 2 Ti, 0.9 Å deep: 535.73", "O bonded to 3 Ti, 1.9 Å deep: 535.79", "O bonded to 3 Ti, 3.5 Å deep: 535.63"], "structure": {"about": "In Å, with z along the outward normal. The atoms with lines are numbered, and the rest of the species and the slab's nearest atoms follow.", "cell_ang": [[11.325, 0.0, 0.0], [0.0, 11.325, 0.0], [0.0, 0.0, 24.0]], "atoms": ["Ti1 0.00 0.00 0.00", "Br2 -1.93 0.06 1.38", "O3 0.00 -1.37 -1.11", "Br 1.93 0.06 1.38", "O 0.00 1.39 -1.07", "Ti 0.00 -2.35 -2.65", "H -3.25 1.45 -0.33", "H 3.25 1.45 -0.32", "O 0.00 -4.03 -2.06", "O -1.87 -2.14 -3.11", "O 1.87 -2.14 -3.11", "H 3.88 -0.28 -1.15", "H -3.88 -0.28 -1.15", "O 3.79 1.28 -1.11", "O -3.79 1.28 -1.11", "Ti 0.00 2.33 -2.64", "O 3.84 -1.27 -1.28", "O -3.84 -1.27 -1.28", "O 0.00 -1.90 -4.63"]}, "run_times": ["the ground state of a slab in VASP, in PBEsol and then r²SCAN, with its answer to a field (127 atoms): 1,053 s on 16 vCPUs (AMD EPYC).", "the ground state of a slab in VASP, in PBEsol and then r²SCAN and then HSE06 (127 atoms): 3,435 s on 16 vCPUs (AMD EPYC).", "a core hole of a slab in VASP, in PBEsol and then r²SCAN, 3 runs (127 atoms): 571 to 824 s each on 16 vCPUs (AMD EPYC, Intel Xeon).", "a core hole of a slab in VASP, in PBEsol and then r²SCAN and then HSE06, 3 runs (127 atoms): 2,265 to 2,843 s each on 16 vCPUs (AMD EPYC, Intel Xeon)."]}